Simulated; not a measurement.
{"property": "capture of carriers at a defect's level", "host": "monoclinic HfO₂", "formula": "HfO2", "space_group": "P2_1/c", "defect": "Ti on a site of Hf next to a vacancy of O", "symbol": "Ti_Hf–v_O", "level": "(0/-1)", "lies_on": "site 2 of O's 2 kinds (3 Hf at a mean 2.08 Å in the crystal)", "series": ["Capture at the levels of Ti_Hf–v_O in monoclinic HfO₂", "Capture at the (0/-1) level of Ti_Hf in monoclinic HfO₂, alone and with a neighbouring defect", "Capture at the (0/-1) level of v_O in monoclinic HfO₂, alone and with a neighbouring defect"], "method": "Every value is calculated by DFT, and not measured, in our plane-wave PAW DFT code. Each is under its method's name: the screened hybrid HSE06; DD-r²SCAN, which is r²SCAN with a share of 1/ε∞ = 0.22 of unscreened exact exchange; the middle-range hybrid HISS; or plain r²SCAN, whose gap is too narrow. The cell has 144 sites, on r²SCAN's lattice, with one mean-value k-point and smooth cutoffs centred on 510 eV (HSE06 and HISS) and 540 eV (DD-r²SCAN and r²SCAN). Each charge's start came from a search of many sites, shapes and spins in r²SCAN and HSE06, on an earlier build. HSE06 relaxed those starts. To find two states that a downhill path joins, one charge's structure is then given the other charge and relaxed. Each method relaxed both states at those spins, and followed each along the line through the minima, with closed shells kept unpolarised. Lower electronic states were searched for at both minima's structures, and not at the other points. The points take a looser SCF tolerance than the default, which moved a test's energy by under 0.2 meV. Where the carrier leaves its orbital on the defect, the difference of the two curves is extended as a straight line. Levels have Kumagai and Oba's correction (Phys. Rev. B 89, 195205), and count from that method's own band edges. The ions beyond the cell are added, as a second vibration that a point charge displaces, to the relaxation energies, Huang–Rhys factors, light, barriers and cross-sections. Cross-sections follow Alkauskas, Yan and Van de Walle (Phys. Rev. B 90, 075202), on each method's anharmonic curves. All take HSE06's electron–phonon coupling with the bands within 26 meV of the edge, uncorrected for the cell's charge, and a point charge's Sommerfeld factor at HSE06's harmonic mean mass. That analysis is by our own code. There is no spin–orbit coupling, dispersion term, vibrational entropy or narrowing of the gap by vibrations.", "lab_check": {"result": "This kind missed most of the marks that were set before it was compared with measurements. Only its levels passed. The figures are HSE06's, mostly for Si, Ge and GaN, and no gate oxide or silicon nitride was checked.", "levels": "Passed in HSE06 and DD-r²SCAN, and missed in the other two. 55 of 57 were found, and missed by 0.13 eV on average (10% of the gap), and by up to 0.67. DD-r²SCAN's missed by 0.13, HISS's by 0.18 and r²SCAN's by 0.28. Differences within a host missed by 0.14 eV, which is 90% of their mean size, though those over 0.2 eV had the right sign in 93% of pairs. The only three in oxides (Ga₂O₃ and ZnO) were all about 0.4 eV too shallow (34 to 71% of their depth). HSE06's gaps of GaN and AlN are 8% too narrow, and the other hybrids' 5 to 16% too wide. Oxides' gaps may be further off.", "relaxation_energies": "Missed. 20 were too large by 0.17 eV on average (53% of the measured mean), as an offset and not a factor, and the other hybrids' were larger still. In GaN about 0.07 eV of that comes from how the measured ones are defined. Changes within a host were good to 28%, and those over 0.1 eV had the right sign in 96% of pairs. Ten phonon energies were 37% too low, largely as they leave out the ions beyond the cell.", "light": "Missed. All 16 energies were too low, by 0.45 eV on average (17%; DD-r²SCAN's missed by 12% and HISS's by 11%) and by up to 1.3 in ZnO, though changes over 0.2 eV within a host all had the right sign. Ten widths in GaN were within 11% on average, but their order was unreliable.", "cross_sections": "Missed badly. 30 of 44 got a value. The 16 that release under three times their relaxation energy were off by a median factor of 10, and by up to 10⁵. The other 14 were off by a median factor of about 6,000, and by up to 10¹⁰ or more, nearly all too low, as were all 7 at attractive centres.", "barriers": "Missed. The cross-sections' own had a value for only 11, which missed by 0.02 eV on average, or as much as their size. Of the 16 classical barriers on the curves, 8 were under 0.1 eV, and the rest were 0.12 to 2.3 eV. So a high barrier or a small cross-section here doesn't show that the real capture is slow."}, "known_error": "A random sample, of 69 levels of 25 defects, was repeated in HSE06 in a cell about twice as large, at one k-point. In gaps over 2 eV the levels moved by 0.3% of the gap on average, the relaxation energies by 1.5% of their mean and the barriers by 5% of theirs. In narrower gaps those were 1.3%, 7% and 27%, the last mostly in a few cases. Cross-sections typically moved under twofold, but at worst by over 10⁵ (in Ge). By the later, fuller set of those repeats, about one in nine distances between the minima, and one in seven Huang–Rhys factors, moved by 10% or more. Searching 26 crossings in all coordinates changed their barriers by about 20% of their mean, and lowered 5 by over 0.1 eV. In a small cell, VASP's HSE06 repeated 172 sums of the two relaxation energies to 0.3% of their mean in the wider gaps, and to 0.5% in the narrower. In one more it ended in another electronic state, and was 55% higher. A barrier that rests on an extended curve is rough. Searching 61 defects again, with three times the random moves, found a lower state at 7 of their 183 stable charges (4%).", "definitions": "Q is the mass-weighted distance along the straight line from the higher charge's minimum (x = 0) to the lower's (x = 1). A charge's relaxation energy is its energy at the other's structure above its own minimum. Its phonon energy is from the cell's curvature along Q about that minimum, and its Huang–Rhys factor counts the phonons in its relaxation. A barrier on the curves is the least classical energy at which the two states meet, with the carrier at its band's edge. Tunnelling or a crossing off the line can make a real activation energy far lower, and a repulsive centre's field adds to it. Marcus's is (released − λ)²/4λ, for the mean relaxation energy λ, where the two are within twofold. A capture is inverted if it releases more than the final charge's relaxation energy. Light's energies are vertical ones, between the level and that band's edge. They're given where they lie in the gap and both charges keep the carrier on the defect, and don't show that it glows. A width is at half height, for a Gaussian. It takes one vibration along the line for all those in the cell, and so is narrower than they would give wherever soft and stiff ones both take part. A cross-section is for direct capture by many phonons alone, into one final structure, and is the coefficient over √(3kT/m), with the density-of-states mass. It leaves out capture through excited or hydrogen-like states, other vibrations, Auger capture and light, so a real one can be far larger. The carrier is taken to be in its band, though many oxides trap holes by themselves. A host's atom between the sites, with an empty site beside it, has sometimes just swung aside by about 1 Å, with its bonds whole. A small v is a vacancy.", "notes_with_values_in_HSE06_unless_they_name_another_method": ["In this host HSE06 traps a hole with no defect, about 0.11 eV from its band's edge. So a defect binds one only by as much as its level is deeper than that.", "Some of these results are doubtful; see the notes after them."], "band_gap_eV": {"HSE06": 5.72, "DD-r²SCAN": 6.58, "HISS": 6.58, "r²SCAN": 4.59}, "level_above_valence_band_eV": {"HSE06": 4.53, "DD-r²SCAN": 5.02, "HISS": 5.19, "r²SCAN": 3.74}, "distance_between_the_minima_u½Å": {"HSE06": 3.26, "DD-r²SCAN": 3.11, "HISS": 3.24, "r²SCAN": 3.12}, "longest_move_of_an_atom_Å": {"HSE06": 0.19, "DD-r²SCAN": 0.17, "HISS": 0.18, "r²SCAN": 0.17}, "part_of_each_relaxation_energy_from_ions_beyond_the_cell_eV": 0.28, "states": [{"charge": 0, "net_spin_μB": 2, "structure_in_HSE06": "One Ti lies on a 7-fold site of Hf, with 6 O at 2.03 to 2.26 Å. A 3-fold site of O is empty, 2.10 Å from the Ti.", "relaxation_energy_eV": {"HSE06": 1.05, "DD-r²SCAN": 1.03, "HISS": 1.11, "r²SCAN": 0.94}, "phonon_energy_meV": {"HSE06": 25, "DD-r²SCAN": 26, "HISS": 26, "r²SCAN": 24}, "Huang_Rhys_factor": {"HSE06": 34.0, "DD-r²SCAN": 32.0, "HISS": 35.0, "r²SCAN": 31.0}}, {"charge": -1, "net_spin_μB": 1, "structure_in_HSE06": "One Ti lies on a 7-fold site of Hf, with 6 O at 2.01 to 2.40 Å. A 3-fold site of O is empty, 1.97 Å from the Ti.", "relaxation_energy_eV": {"HSE06": 0.91, "DD-r²SCAN": 0.87, "HISS": 0.93, "r²SCAN": 0.81}, "phonon_energy_meV": {"HSE06": 23, "DD-r²SCAN": 24, "HISS": 25, "r²SCAN": 22}, "Huang_Rhys_factor": {"HSE06": 30.0, "DD-r²SCAN": 28.0, "HISS": 30.0, "r²SCAN": 27.0}}], "electron_capture": {"reaction": "Ti_Hf–v_O(0) + e⁻ → Ti_Hf–v_O(-1)", "centre": "neutral", "energy_released_eV": {"HSE06": 1.19, "DD-r²SCAN": 1.56, "HISS": 1.39, "r²SCAN": 0.85}, "barrier_on_the_curves_eV": {"HSE06": 0.03, "HISS": 0.08, "r²SCAN": 0.0}, "Marcus's_barrier_eV": {"HSE06": 0.01, "DD-r²SCAN": 0.1, "HISS": 0.03, "r²SCAN": 0.0}, "emitted_light_eV": {"HSE06": 0.28, "DD-r²SCAN": 0.69, "HISS": 0.46}, "its_width_at_0_K_eV": {"DD-r²SCAN": 0.44}, "absorbed_light_that_frees_the_carrier_eV": {"HSE06": 2.24, "DD-r²SCAN": 2.59, "HISS": 2.5, "r²SCAN": 1.79}, "direct_multiphonon_cross_section_at_300_K_cm²": {"HSE06": 2.2e-16, "DD-r²SCAN": 6.9e-18, "HISS": 6.4e-17, "r²SCAN": 4.1e-16}, "its_range_among_the_hybrids_in_decades": 1.5, "in_HSE06": {"coupling_eV_per_u½Å": 0.0036, "coupling_taken_at": "Ti_Hf–v_O(-1)", "Sommerfeld_factor_at_300_K": 1.0, "coefficient_at_300_K_cm³_per_s": 2e-09, "cross_section_cm²": {"150 K": 2.6e-16, "450 K": 2e-16}, "its_activation_energy_near_300_K_eV": -0.01}}, "hole_capture": {"reaction": "Ti_Hf–v_O(-1) + h⁺ → Ti_Hf–v_O(0)", "centre": "attractive", "energy_released_eV": {"HSE06": 4.53, "DD-r²SCAN": 5.02, "HISS": 5.19, "r²SCAN": 3.74}, "barrier_on_the_curves_eV": {"HSE06": "over 2.5", "DD-r²SCAN": "over 2.5", "HISS": "over 2.5"}, "Marcus's_barrier_eV": {"HSE06": "over 2.5", "DD-r²SCAN": "over 2.5", "HISS": "over 2.5", "r²SCAN": 2.34}, "emitted_light_eV": {"HSE06": 3.48, "DD-r²SCAN": 3.99, "HISS": 4.07, "r²SCAN": 2.79}, "its_width_at_0_K_eV": {"HSE06": 0.49, "DD-r²SCAN": 0.49, "HISS": 0.5, "r²SCAN": 0.47}, "absorbed_light_that_frees_the_carrier_eV": {"HSE06": 5.44, "DD-r²SCAN": 5.89, "HISS": 6.11, "r²SCAN": 4.55}, "doubts_on_the_cross_section": "In HSE06 the capture releases over three times its relaxation energy, where one vibration gives far too little, and other routes usually take over. The coupling along the line is very weak, as it is where symmetry forbids it, so other vibrations, or a band just past the edge, may carry the capture. An attractive centre often captures much faster through its hydrogen-like states.", "direct_multiphonon_cross_section_at_300_K_cm²": {"HSE06": "under 1e-24", "DD-r²SCAN": "under 1e-24", "HISS": "under 1e-24", "r²SCAN": "under 1e-24"}, "in_HSE06": {"coupling_eV_per_u½Å": 0.0007, "coupling_taken_at": "Ti_Hf–v_O(0)", "Sommerfeld_factor_at_300_K": 15.0}}, "agreement_between_methods": {"the_level_lies": {"in the gap's upper half": "HSE06, DD-r²SCAN, HISS and r²SCAN"}, "the_lower_barrier_on_the_curves_is": {"the electron's": "HSE06, DD-r²SCAN, HISS and r²SCAN"}, "the_electron's_capture_is": {"inverted": "HSE06, DD-r²SCAN, HISS and r²SCAN"}, "the_hole's_capture_is": {"inverted": "HSE06, DD-r²SCAN, HISS and r²SCAN"}, "range_of_λ_among_the_hybrids_as_percent_of_its_mean": 7}, "atoms_in_HSE06": {"orbital_that_takes_the_carrier": "By Löwdin's projections at x = 0.5 and one k-point, which can make like atoms differ, it has 32% on Hf1 (mostly d), 28% on Hf2 (mostly d) and 18% on Ti1 (mostly d), and 3% on the half of the atoms that is furthest from the defect.", "bonds_and_near_distances_that_change_most_Å_from_0_to_-1": ["Hf1–Ti1 4.076 → 3.775", "Hf2–Hf1 3.590 → 3.343", "O12–Hf1 2.102 → 2.323", "Hf2–Ti1 3.347 → 3.184", "O6–Ti1 2.259 → 2.398", "O3–Ti1 2.144 → 2.245", "Hf2–O11 2.080 → 2.163", "Hf3–O7 2.244 → 2.162", "O12–Hf4 2.295 → 2.235"], "shortest_distances_between_a_vacancy's_neighbours_Å": ["Hf–Ti 3.35 → 3.18 (3.31 in the perfect crystal)", "Hf–Hf 3.59 → 3.34 (3.41 in the perfect crystal)", "Hf–Ti 4.08 → 3.78 (3.91 in the perfect crystal)"], "columns": "atom | place at x = 0, in Å from the defect's middle | move to x = 1, in Å | moments at x = 0 and 1, in μB | Bader charges likewise", "nearest_atoms": ["Ti1 | -0.88 0.56 -0.12 | 0.12 -0.07 0.03 | 1.23 0.99 | 1.85 1.81", "O1 | 0.35 1.97 -0.90 | 0.00 0.01 0.00 | 0.03 0.02 | -1.36 -1.36", "O2 | -0.12 1.11 1.68 | 0.00 0.00 0.02 | 0.02 0.00 | -1.38 -1.36", "O3 | -2.44 1.65 0.86 | 0.01 -0.01 0.00 | 0.02 0.01 | -1.40 -1.40", "O4 | -1.49 -0.93 -1.56 | 0.00 -0.01 -0.01 | 0.02 0.01 | -1.41 -1.41", "Hf1 | 2.12 -2.16 -0.63 | -0.10 0.13 0.08 | 0.18 -0.06 | 2.64 2.31", "Hf2 | 1.61 0.15 2.08 | -0.01 -0.06 -0.07 | 0.22 -0.01 | 2.54 2.29", "O5 | -1.94 -1.04 1.06 | -0.01 -0.01 0.01 | 0.02 0.01 | -1.40 -1.40", "O6 | -2.00 1.59 -1.79 | -0.01 0.01 -0.03 | 0.01 0.01 | -1.40 -1.40", "O7 | 3.00 -1.03 0.98 | 0.13 0.00 0.05 | 0.03 -0.01 | -1.46 -1.44", "O8 | 1.28 -1.34 -2.38 | 0.01 -0.03 -0.03 | 0.02 0.00 | -1.38 -1.38", "O9 | 0.47 -1.42 2.69 | 0.00 -0.01 0.04 | 0.01 0.00 | -1.38 -1.38", "O10 | 0.32 -3.08 -0.80 | 0.00 -0.03 -0.03 | 0.01 0.00 | -1.38 -1.37", "O11 | 2.27 1.57 3.44 | 0.01 0.00 -0.01 | 0.01 0.00 | -1.40 -1.41", "O12 | 3.12 -3.60 -1.78 | 0.03 -0.03 -0.01 | 0.01 0.00 | -1.40 -1.41", "Hf3 | 3.82 -2.51 2.46 | 0.01 0.00 0.00 | 0.01 0.00 | 2.77 2.77", "Hf4 | 4.30 -4.69 -0.14 | -0.03 0.03 -0.01 | 0.00 0.00 | 2.77 2.77"]}, "curves_in_HSE06": {"columns": "x | Q in u½Å | the cell's energy in eV above its own minimum, of Ti_Hf–v_O(0) | of Ti_Hf–v_O(-1). Brackets mark a point that the curve leaves out, as one charge's electrons are changing their state there or before it, and a dash one that wasn't obtained.", "points": ["-1.69 | -5.51 | 2.654 | –", "-1.28 | -4.17 | 1.425 | (2.726)", "-0.86 | -2.80 | 0.614 | (2.043)", "-0.42 | -1.39 | 0.146 | 1.227", "0.00 | 0.00 | 0.000 | 0.631", "0.25 | 0.82 | 0.049 | 0.365", "0.50 | 1.63 | 0.193 | 0.167", "0.75 | 2.45 | 0.432 | 0.043", "1.00 | 3.26 | 0.764 | 0.000", "1.45 | 4.75 | 1.608 | 0.150", "1.90 | 6.20 | 2.745 | 0.613", "2.35 | 7.65 | 4.189 | 1.413", "2.80 | 9.14 | 5.997 | 2.613"]}, "host_crystal": {"primitive_cell_Å": ["5.1136 0.0000 -0.0068", "0.0000 5.1816 0.0000", "-0.8647 0.0000 5.2237"], "supercell_matrix": [[-1, 2, -1], [1, 2, 1], [2, -1, -1]], "nearest_image_Å": 12.4, "means_over_directions_in_r²SCAN": {"optical_permittivity": 4.55, "static_permittivity": 17.6, "mean_longitudinal_optical_phonon_meV": 83}, "masses_of_one_band_and_valley_in_HSE06": {"electron": {"density_of_states": 1.6, "harmonic_mean": 1.3}, "hole": {"density_of_states": 3.1, "harmonic_mean": 2.7}}}, "notes_on_the_results": {"notes_with_values_in_HSE06_unless_they_name_another_method": ["In r²SCAN the search's lowest Ti_Hf–v_O(0) had a net spin of 0 μB, but that method's values here are at HSE06's spin.", "This Ti_Hf–v_O(-1) lies 0.03 eV above the lowest that was found at that charge. The level between the two charges' lowest states is at 4.50 eV from the valence band's edge."]}, "run_times": ["HSE06 relaxation and search for lower electronic states in our DFT code, 3 runs (143 atoms): 53 to 63 s each on one H100.", "HSE06 in our DFT code: both charges' relaxations, the points of both curves, and the searches for lower electronic states (143 atoms): 394 s on one H100.", "HSE06 relaxation of the perfect supercell, and band edges in the primitive cell, in our DFT code (144 atoms): 19 s on one H200.", "HSE06 electron–phonon couplings with the band edges in our DFT code (143 atoms): 233 s on one H100.", "DD-r²SCAN in our DFT code: both charges' relaxations, the points of both curves, and the searches for lower electronic states (143 atoms): 535 s on one H100.", "DD-r²SCAN relaxation of the perfect supercell, and band edges in the primitive cell, in our DFT code (144 atoms): 17 s on one H200.", "HISS in our DFT code: both charges' relaxations, the points of both curves, and the searches for lower electronic states (143 atoms): 458 s on one H100.", "HISS relaxation of the perfect supercell, and band edges in the primitive cell, in our DFT code (144 atoms): 49 s on one H200.", "r²SCAN in our DFT code: both charges' relaxations, the points of both curves, and the searches for lower electronic states (143 atoms): 1,932 s on 32 vCPUs (AMD EPYC 9755).", "r²SCAN relaxation of the perfect supercell, and band edges in the primitive cell, in our DFT code (144 atoms): 20 s on 32 vCPUs (AMD EPYC)."]}